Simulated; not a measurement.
{"formula": "Y6ZnSi2S14", "space_group": "P3", "property": "electronic permittivity and Born charges", "method": {"name": "HSE06 perturbation theory, with the ions held, on the structure from r²SCAN", "program": "dft", "known_error": "In our tests of HSE06 on 19 crystals without moments, the electronic permittivity was typically 2% from the measured one, and at worst 35% too low."}, "notes": ["The indices and the reflectance, at normal incidence, hold well below the gap and above the vibrations, and the polarisability is by Clausius and Mossotti's relation. A single permittivity is a mean over directions, and the single index and the reflectance follow from the mean electronic permittivity. The principal indices are listed lowest first, and the birefringence is their spread.", "Tensors have x along a and y in the plane of a and b, and a Born tensor is that of the atom at its site's listed position, with a row for each direction of the field. An element's sites are numbered in the structure's order.", "The structure's stability wasn't tested in HSE06.", "The remaining notes are on the crystal's structure and ground state.", "The gap in r²SCAN is typically 20 to 30% too narrow, by our tests."], "caution": "Some of these results are doubtful; see the notes after them.", "values": {"electronic_permittivity": 6.29, "refractive_index": 2.51, "principal_refractive_indices": [2.505, 2.505, 2.514], "birefringence": 0.009, "reflectance_below_the_gap": 0.185, "electronic_polarisability_Å3_per_formula_unit": 72.6, "electronic_permittivity_tensor": [[6.27, 0, 0], [0, 6.27, 0], [0, 0, 6.32]], "born_charges_e": [{"site": "Y1", "mean": 3.97, "tensor": [[3.49, -0.09, 0.26], [0.01, 4.5, 0.43], [0.2, -0.13, 3.91]]}, {"site": "Y2", "mean": 3.95, "tensor": [[4.25, 0.38, 0.56], [0.52, 3.86, 0.01], [0.37, -0.02, 3.74]]}, {"site": "Zn", "mean": 2.44, "tensor": [[2.47, -0.03, 0], [0.03, 2.47, 0], [0, 0, 2.38]]}, {"site": "Si1", "mean": 2.91, "tensor": [[2.73, 0.19, 0], [-0.19, 2.73, 0], [0, 0, 3.27]]}, {"site": "Si2", "mean": 2.93, "tensor": [[2.73, 0.17, 0], [-0.17, 2.73, 0], [0, 0, 3.32]]}, {"site": "S1", "mean": -2.1, "tensor": [[-1.83, -0.07, 0], [0.07, -1.83, 0], [0, 0, -2.63]]}, {"site": "S2", "mean": -2.05, "tensor": [[-1.81, -0.06, 0], [0.06, -1.81, 0], [0, 0, -2.54]]}, {"site": "S3", "mean": -2.64, "tensor": [[-3.06, -0.12, 0.18], [-0.28, -1.97, -0.53], [0.04, -0.51, -2.89]]}, {"site": "S4", "mean": -2.03, "tensor": [[-2.44, 0.09, 0.01], [0.18, -2.02, -0.19], [0.15, -0.13, -1.63]]}, {"site": "S5", "mean": -2.53, "tensor": [[-2.34, 0.55, 0.19], [0.48, -2.56, 0.06], [0.14, 0.12, -2.69]]}, {"site": "S6", "mean": -2.09, "tensor": [[-2.33, -0.28, 0.16], [-0.24, -2.25, -0.08], [0.19, 0.04, -1.7]]}]}, "structure": {"cell": {"a": 9.836, "c": 5.692}, "sites": [["Y", "3d", 0.1312, 0.3576, 0], ["Y", "3d", 0.3572, 0.2266, 0.5037], ["Zn", "1a", 0, 0, 0.2734], ["Si", "1b", "1/3", "2/3", 0.4114], ["Si", "1c", "2/3", "1/3", 0.9192], ["S", "1b", "1/3", "2/3", 0.7804], ["S", "1c", "2/3", "1/3", 0.2875], ["S", "3d", 0.092, 0.2501, 0.5287], ["S", "3d", 0.1059, 0.5828, 0.2637], ["S", "3d", 0.2481, 0.1545, 0.0473], ["S", "3d", 0.5231, 0.1061, 0.7703]], "relaxed_in": "r²SCAN", "starting_structure": "a calculated one from the Materials Project"}, "ground_state": {"method": "r²SCAN", "program": "dft", "energy_above_hull_meV_per_atom": 8, "magnetic_order": "none"}, "notes_on_the_results": {"notes": ["Those differ slightly, which adds to the error of any difference between the runs, and can by itself fail a check.", "The field's k-mesh was a little too coarse. So HSE06's response is corrected by two thirds of the change that r²SCAN shows from that mesh to a converged one, since HSE06's electronic permittivity changed by about that share in our tests. Uncorrected, the mean electronic permittivity is 6.11."]}, "run_times": {"this_property": ["HSE06 single point (23 atoms, 9 k-points): 24 s on 16 vCPUs (Intel Xeon).", "HSE06 DFPT permittivity and Born charges with their ground state (23 atoms, 9 k-points): 5.9 min on 32 vCPUs (Intel Xeon).", "r²SCAN DFPT permittivity and Born charges with their ground state (23 atoms, 9 k-points): 57 s on 16 vCPUs (Intel Xeon).", "r²SCAN DFPT permittivity and Born charges with their ground state (23 atoms, 36 k-points, further k-points of its own for the field's response): 99 s on 16 vCPUs (Intel Xeon).", "Together these used 3.9 vCPU-hours."]}}